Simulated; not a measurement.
{"formula": "Y12Co6Pb", "space_group": "Im-3", "property": "magnetic moments under pressure", "method": {"name": "r²SCAN, from cells of slightly less and more volume with the shape and atoms relaxed, at 0 K", "program": "dft", "known_error": "In our tests of r²SCAN on three strongly magnetic metals, the net moment's fall with pressure was within 12% of the measured one in two of them, but three times too small in YFe₂, and in 29 crystals whose d ln m/d ln V was 1 or more, another meta-GGA found no magnetic order in half, and typically differed by a factor of two in the rest."}, "notes": ["The values leave out spin–orbit coupling.", "The remaining notes are on the crystal's structure and ground state.", "r²SCAN puts the magnetic metals Cr, Fe and Co too low in energy beside many of their compounds, so one that has been made can seem unstable, most of all where that element is among its competing phases.", "r²SCAN can give a metal moments that are too large, or that the real one lacks, and can choose the wrong order."], "structure": {"cell": {"a": 9.744}, "sites": [["Y", "24g", 0, 0.1935, 0.3032], ["Co", "12e", 0.1105, 0, 0.5], ["Pb", "2a", 0, 0, 0]], "relaxed_in": "r²SCAN", "starting_structure": "a calculated one from the Materials Cloud three-dimensional crystals database, as copied in the data set Massive Atomic Diversity"}, "values": {"log_moment_slope_with_log_volume": 2.91, "hydrostatic_bulk_modulus_GPa": 53.4}, "ground_state": {"method": "r²SCAN", "program": "dft", "energy_above_hull_meV_per_atom": 13, "magnetic_order": "ferrimagnetic"}, "notes_on_the_results": {"notes": ["With 2% less and more volume (steps of 0.02 in ln V), and the shape and atoms relaxed, in the same magnetic order, the pressure changes by +1.12 and −1.02 GPa, which is a bulk modulus of 53.4 GPa.", "The integral of the spin density's size, which is 0.60 μB per atom, changes by −6.10% when squeezed and by +5.54% when stretched, so d ln m/d ln V is 2.91. The net moment changes by −0.106 and +0.164 μB per formula unit."]}, "run_times": {"this_property": ["r²SCAN relaxation in a fixed cell, 3 runs (19 atoms, 6×6×6 k-mesh, spin-polarised): from 34 s (3 steps) to 56 s (4 steps) on 16 vCPUs (AMD EPYC), summing to 2.4 min."]}}